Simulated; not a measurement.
{"formula": "Na2PbF6", "space_group": "P4_2/mnm", "property": "relaxed structure and formation energy", "method": {"name": "r²SCAN", "program": "dft", "known_error": "On oxides and halides in our tests, it missed measured formation enthalpies by 0.07 eV per atom and volumes by 1% on average. Its competing phases and elements may have used any of our builds. Put on one zero, their energies agreed within 0.13 meV per atom in nine of ten, but about one magnetic run in fifty ended in another state."}, "notes": ["A learned potential took the relaxation's first steps, and DFT finished it. No distortion of lower symmetry was looked for, except any that an order of spins or orbitals brings, so the crystal may be unstable against one.", "The values with spin–orbit coupling rest on a further run, with no atom moved. All the others leave it out. In our tests on four compounds of Pb, formation energies lay 0.12 eV per atom below measured enthalpies on average without the coupling, and 0.03 below with it.", "The hull is built from a list of measured and predicted phases of these elements, in the same method. Most of those were relaxed by a learned potential and then loosely by DFT, which in a few left the potential's cell as it was.", "Without spin–orbit coupling, which lowers free atoms of Tl, Pb, Bi and Po, the cohesive energy is too high.", "A label such as F1 counts that element's sites, in the structure's order.", "The formation energy is relative to bcc Na, fcc Pb and F₂ molecules.", "The gap of a halide in r²SCAN is typically 25 to 35% too narrow, by our tests."], "structure": {"cell": {"a": 5.112, "c": 10.297}, "sites": [["Na", "4e", 0, 0, 0.3354], ["Pb", "2a", 0, 0, 0], ["F", "4f", 0.2876, 0.2876, 0], ["F", "8j", 0.3105, 0.3105, 0.3483]], "relaxed_in": "r²SCAN", "before_relaxation": {"source": "a calculated one from the Alexandria database", "space_group": "P4_2/mnm", "cell": {"a": 5.226, "c": 10.476}, "sites": [["Na", "4e", 0, 0, 0.3355], ["Pb", "2a", 0, 0, 0], ["F", "4f", 0.2861, 0.2861, 0], ["F", "8j", 0.3112, 0.3112, 0.3491]]}}, "values": {"formation_energy_eV_per_atom": -2.577, "energy_above_hull_meV_per_atom": 0, "cohesive_energy_eV_per_atom": 3.72, "band_gap_eV": 4.21, "gap_is_direct": true, "least_direct_gap_eV": 4.21, "density_g_per_cm3": 4.53, "volume_Å3_per_atom": 14.95, "magnetic_order": "none", "formation_energy_with_spin_orbit_eV_per_atom": -2.545, "band_gap_with_spin_orbit_eV": 4.24, "least_direct_gap_with_spin_orbit_eV": 4.24, "dimensions_of_bonding": 3, "is_polar": false, "nearest_neighbours_Å": {"Pb–F": 2.08, "Na–F": 2.25}, "neighbours": {"Na": "6 F (2 at 2.25, 2 at 2.29 and 2 at 2.34 Å) [NaF₆ octahedron, angles 72 to 102°]", "Pb": "6 F at 2.08 Å [PbF₆ octahedron, angles 83 to 97°]", "F1": "1 Pb at 2.08 Å and 2 Na at 2.29 Å", "F2": "1 Pb at 2.08 Å and 2 Na at 2.25 and 2.34 Å"}, "shortest_distances_of_other_pairs_Å": {"Na–Na": 3.39, "Na–Pb": 3.45}, "lowest_mixture_of_other_formulas": [{"formula": "Na3PbF7", "space_group": "Cm", "share_of_atoms": 0.611, "formation_energy_eV_per_atom": -2.642, "structure_is_from": "Alexandria"}, {"formula": "NaPbF5", "space_group": "C2/c", "share_of_atoms": 0.389, "formation_energy_eV_per_atom": -2.371, "structure_is_from": "Alexandria"}], "energy_above_that_mixture_meV_per_atom": -41}, "notes_on_the_results": {"notes": ["Through its 6 F, Na shares edges with 1 Na and 1 Pb, and corners with 4 Na (Na–F–Na 123°) and 4 Pb. Through its 6 F, Pb shares edges with 2 Na, and corners with 8 Na.", "Another structure of this formula, one built by analogy with a form of Na₂GeF₆, in space group P321, lies 9 meV per atom above the crystal.", "The relaxed crystal is itself among the listed phases, one built by analogy with a form of Na₂SnF₆.", "No moments survive from a start with parallel spins.", "The band gap is direct, at Γ."]}, "run_times": {"relaxation_and_ground_state": ["The learned potential PET-MAD, first guess at the structure, which DFT may not use (18 atoms): 11 s on 4 vCPUs (AMD EPYC).", "r²SCAN single point, 3 runs (18 atoms): from 12 s (32 k-points) to 23 s (75 k-points, spin-polarised) on 4 vCPUs (Intel Xeon), summing to 55 s.", "r²SCAN relaxation (18 atoms, 75 k-points, 4 steps): 6 s on 16 vCPUs (Intel Xeon).", "r²SCAN single point with band energies (18 atoms, 75 k-points, bands at 43 k-points): 3 s on 16 vCPUs (AMD EPYC).", "r²SCAN single point with band energies (18 atoms, 75 k-points, bands at 3 k-points): 12 s on 4 vCPUs (Intel Xeon).", "r²SCAN+SOC single point with band energies (18 atoms, 32 k-points, bands at 9 k-points): 20 s on 16 vCPUs (Intel Xeon).", "Together these used 13 vCPU-minutes."]}}